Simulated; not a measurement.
{"formula": "Na3LiP2O7", "space_group": "C222_1", "property": "surface energy and band edges", "of": {"face": "(0 1 0)", "termination": "Li, with half a plane of Na at 0.36 Å and 2 O at 0.93 Å beneath it as cut"}, "method": {"name": "r²SCAN on a slab, with HSE06 for the band edges that are marked so", "program": "dft", "known_error": "In our tests on ten faces, ionisation energies were on average 0.4 eV off in HSE06 and 0.8 in r²SCAN, and up to 1.1 and 1.7 too low (MgO), and seven faces' affinities 0.3 and 0.4 eV off on average, and up to 0.9 and 1.2; the surface energy is untested."}, "notes": ["The band edges are the crystal's own, and leave out the face's states in the gap.", "The cut isn't flat, but goes round some atoms.", "The cut breaks 20.9 Na–O (2.34 to 2.96 Å) and 6.0 Li–O (1.95 Å) bonds per nm², for the two new faces together.", "The slab is bare and stoichiometric. A learned potential (PET-OMat) chose its cut and starting positions, from which r²SCAN relaxed it, with its middle held. A reconstruction may have been missed.", "The remaining notes are on the crystal's structure and ground state.", "The gap in r²SCAN is typically 20 to 30% too narrow, by our tests."], "values": {"surface_energy_J_per_m2": 0.55, "ionisation_energy_eV": 5.61, "electron_affinity_eV": -0.21, "ionisation_energy_hse06_eV": 6.47, "electron_affinity_hse06_eV": -0.46, "filled_surface_states_above_valence_top_eV": 0.24, "tensile_surface_stress_averaged_over_directions_N_per_m": 0.0, "outer_atoms_move_out_from_slab_middle_A": {"Li": -0.37}}, "structure": {"cell": {"a": 5.485, "b": 9.108, "c": 12.2}, "sites": [["Na", "4a", 0.1544, 0, 0], ["Na", "8c", 0.1271, 0.3268, 0.8802], ["Li", "4b", 0, 0.0399, 0.25], ["P", "8c", 0.1419, 0.3326, 0.1481], ["O", "4b", 0, 0.4097, 0.25], ["O", "8c", 0.0429, 0.3254, 0.4442], ["O", "8c", 0.147, 0.0621, 0.6276], ["O", "8c", 0.227, 0.1821, 0.1871]], "relaxed_in": "r²SCAN", "starting_structure": "a calculated one from the Materials Project", "slab": {"atoms": 130, "thickness_A": 22.8, "surface_cell": {"a": 5.49, "b": 12.2, "gamma": 90.0}}}, "ground_state": {"method": "r²SCAN", "program": "dft", "energy_above_hull_meV_per_atom": 0, "magnetic_order": "none"}, "notes_on_the_results": {"notes": ["The slab's lowest empty level lies 0.7 eV below the crystal's conduction band. It isn't counted as a state of the face, since it is bound by under 0.7 eV, if at all, and so probably spreads into the vacuum."]}, "run_times": {"this_property": ["The learned potential PET-OMat, first guess at the structure, which DFT may not use (26 atoms): 12 s on 4 vCPUs (AMD EPYC).", "The learned potential PET-OMat, screening and relaxations of candidate slabs, 4 runs: from 4.0 min (at most 128 atoms, 1 face) to 18 min (at most 128 atoms, 12 faces) on 16 vCPUs (AMD EPYC), summing to 34 min.", "r²SCAN relaxation in a fixed cell, 6 runs (cell with vacuum): from 31 s (78 atoms, 6 k-points, 8 steps) to 4.4 min (130 atoms, 6 k-points, 10 steps) on 16 vCPUs, summing to 8.8 min.", "r²SCAN single point, 8 runs (cell with vacuum): from 20 s (78 atoms, 3 k-points) to 2.2 min (130 atoms, 8 k-points) on 16 vCPUs, summing to 7.3 min.", "r²SCAN single point, 4 runs: from 31 s (26 atoms, 48 k-points) to 57 s (52 atoms, 24 k-points) on 4 vCPUs (Intel Xeon), summing to 2.6 min.", "r²SCAN single point with band energies, 3 runs (bands at 18 k-points, cell with vacuum): from 2.7 min (104 atoms, 12 k-points) to 4.1 min (130 atoms, 8 k-points) on 16 vCPUs (Intel Xeon), summing to 11 min.", "r²SCAN single point with band energies, 2 runs (26 atoms, bands at 1 k-point): 15 s (24 k-points) and 17 s (32 k-points) on 4 vCPUs (Intel Xeon).", "HSE06 single point, 4 runs: from 29 s (26 atoms, 24 k-points) to 2.8 min (78 atoms, 3 k-points, cell with vacuum) on 16 vCPUs (Intel Xeon), summing to 6.9 min.", "Together these used 18 vCPU-hours.", "These runs were for 3 cuts of its faces together."]}}